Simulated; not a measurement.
{"formula": "CaNbO2N", "space_group": "Pmc2_1", "property": "spin–orbit splittings at the band edges", "method": {"name": "r²SCAN with spin–orbit coupling", "program": "dft", "known_error": "In our tests on 11 semiconductors with no atom heavier than tellurium, r²SCAN's split-off energies were typically 5% under the measured ones (in Carrier and Wei, arXiv:cond-mat/0403409), while its gaps are usually too narrow, and its spin splittings have had only one test against measurement (Sakano et al., arXiv:1205.3005)."}, "notes": ["The bands, and so the gap, were made self-consistent with spin–orbit coupling, with no atom moved.", "Coordinates of k are in the reciprocal axes of the conventional cell.", "The remaining notes are on the crystal's structure and ground state.", "The gap in r²SCAN is typically 20 to 30% too narrow, by our tests."], "values": {"r²SCAN_gap_without_the_coupling_eV": 2.07, "r²SCAN_gap_with_the_coupling_eV": 2.06, "valence_top_at": "zone-boundary point k = (0, 0.5, 0)", "conduction_bottom_at": "near k = (0.04, 0.02, 0)", "valence_spin_splitting_meV": 0, "valence_spin_splitting_coefficient_α_eV_Å": "under 0.05", "conduction_spin_splitting_meV": 13, "conduction_spin_splitting_coefficient_α_eV_Å": 0.19}, "measured": ["Measured on CaNbO2N (perovskite, Pnma): band gap 2.0 eV.", "Measured on CaNbO2N (alloy, Pnma): band gap 2.16 eV (diffuse reflectance).", "Measured on CaNbNO2 (alloy, Pnma): band gap 2.0 eV."], "structure": {"cell": {"a": 7.794, "b": 5.575, "c": 5.719}, "sites": [["Ca", "2a", 0, 0.2376, 0], ["Ca", "2b", 0.5, 0.2525, 0.0872], ["Nb", "4c", 0.2547, 0.2632, 0.5567], ["O", "2a", 0, 0.3345, 0.5433], ["O", "2b", 0.5, 0.1537, 0.4954], ["O", "4c", 0.2035, 0.039, 0.222], ["N", "4c", 0.2965, 0.4602, 0.8126]], "relaxed_in": "r²SCAN", "starting_structure": "a calculated one from the Open Quantum Materials Database"}, "ground_state": {"method": "r²SCAN", "program": "dft", "energy_above_hull_meV_per_atom": 2, "magnetic_order": "none"}, "notes_on_the_results": {"notes": ["Without the coupling, neither edge is a threefold level that lies clear of the other bands, so no split-off energy is given.", "Spins at the valence edge: the band's two branches lie within 1 meV of each other. Near the zone-boundary point k = (0, 0.5, 0) they have no splitting that is linear in k, or one with a coefficient under 0.05 eV Å. The fit gives about 0.014, which is too small to be resolved here.", "Spins at the conduction edge: the band's two branches lie 13 meV apart. The edge lies 0.041 Å⁻¹ from Γ, where time reversal makes them meet, and 3.4 meV lower than the band there. Near Γ they part by 2αk, with a linear coefficient α of 0.19 eV Å along [0 1 0], 0.15 along [1 0 0], and next to nothing at right angles to both. The spins circle round the point at right angles to k, in Rashba's pattern. Their component along any one axis makes up at most 65% of their squared length, with each direction of k weighted by its splitting squared. But the spin–orbit field that splits the branches keeps less to one axis than the spins do, since they follow it more fully along some axes than along others. The field's share, which is the largest α² over the sum of α² along α's three principal axes, is 61%, and counts as the overall share. Rashba's pattern makes up 98% of the spins' squared length, with the same weights."]}, "run_times": {"this_property": ["r²SCAN+SOC single point with band energies (20 atoms, 36 k-points, with a search for the band edges over many further k-points): 72 s on 16 vCPUs (AMD EPYC)."]}}